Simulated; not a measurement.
{"material": "P-3m1 Ca(OH)₂(0001) on Fm-3m Pt(111), which rearranged", "what": "A dielectric film's permittivity, and the inverse capacitance of its ideal interface, calculated in r²SCAN+rVV10", "check_against_measurements": "The interface capacitance from this method failed its check against measurements, so it is only an ideal, abrupt interface's and shouldn't be taken for a real device's. On six measured capacitors it did worse than guessing, being about 60 m²/F too low for two of amorphous Al₂O₃, for which sapphire stood in, and from 7 too low to 9 too high for the others. The permittivities were far better than guessing, but also missed the bars that were set beforehand: the static one through a few crystals with soft modes, and the electronic one narrowly.", "cell": {"method": "Both lattices are from r²SCAN+rVV10 in VASP, and the electrode is strained to fit the film. This is the pair's smallest fit, whose faces needn't be those that would grow. The learned potential PET-MAD, with D3's dispersion, relaxed 32 placings and chose the endings and how the two lie. r²SCAN+rVV10 in our DFT code then relaxed the stack to 0.01 eV/Å, within any symmetry that it nearly had, and with the electrode's last 3 Å held where that potential left it. The DFT runs have no spin. It wasn't searched for unstable modes, and nothing tests whether the two would react.", "film": {"bulk_lattice_lengths_A": [3.573, 3.573, 4.729], "atoms": 100, "thickness_between_outer_atoms_A": 23.2, "plane_at_the_interface_before_relaxing": "4 H"}, "electrode": {"bulk_lattice_lengths_A": [3.935, 3.935, 3.935], "atoms": 35, "thickness_between_outer_atoms_A": 9.5, "plane_at_the_interface_before_relaxing": "7 Pt", "strain_in_the_plane": "−2.9% and −2.9%"}, "shortest_distance_across": "2.42 Å, from the electrode's Pt to the film's H"}, "warnings": ["Some of these results are doubtful; see the notes after them."], "definitions": "The permittivity is along the film's normal. For a film of thickness t, 1/C per area is t/(ε ε₀) plus this one interface's inverse capacitance, and a capacitor's other interface adds its own. t counts from where the film would begin if all its atoms had the density of its middle, and each Å by which that plane is moved into the film adds 11.29/ε m²/F. A negative value only means that the film acts thinner than t. The added oxide thickness is the same quantity in Å of SiO₂. The electrode's imperfect screening is included. A small part of that, the Fermi level's rise within its bands, was worked out from its levels outside the program. Here t counts from 1.77 Å above the electrode's highest atom. Our DFT code's own output counts t from the input's dielectric_boundary, midway between the two sides, and lacks that small part, so it prints another value.", "with_relaxed_ions": {"method": "r²SCAN+rVV10, on 4×4 k-points with 0.15 eV of Gaussian smearing. A charged sheet over the film draws in 3×10¹² electrons per cm², and the values come from a straight line through the potential's change in the film. The ions relax in its field, at 0 K, with the film free along its normal and in shear but clamped in its plane. Constant forces cancel those that the first relaxation left.", "program": "Our DFT code (PAW, 500 eV)", "known_error": "The permittivity was a median of 4% from measurements at room temperature, on 39 crystals, but four of the five measured above 30 came out 18 to 110% too high. The inverse capacitance failed its check, and in trials on about 40 stacks a thicker film, a tighter relaxation or an electrode's finer k-mesh moved it by up to 0.8 m²/F, but for one that then fell into another structure.", "warnings": ["Some of these results are doubtful; see the notes after them."], "errors_from_the_lines_bend_and_any_leak_alone": {"permittivity": 0.009, "inverse_capacitance_m2_per_F": 0.07}, "static_permittivity": 4.3, "inverse_interface_capacitance_m2_per_F": -6.2, "added_oxide_thickness_A": -2.1, "notes_on_the_results": {"warnings": ["Relaxing the ions changes the inverse capacitance by 5 m²/F. So large a step can come from a soft shift of the whole film, which depends on this cell's own bonding."]}}, "with_frozen_ions": {"method": "r²SCAN+rVV10, on 4×4 k-points with 0.15 eV of Gaussian smearing. A charged sheet over the film draws in 3×10¹² electrons per cm², and the values come from a straight line through the potential's change in the film. The ions are frozen.", "program": "Our DFT code (PAW, 500 eV)", "known_error": "The permittivity was 5% too high on average, against 36 measured crystals. This inverse capacitance wasn't compared with measurements. A k-mesh twice as fine moved it by up to 0.3 m²/F on ten electrodes. VASP repeated it within 0.5 on five of the six stacks that had a value in both codes.", "errors_from_the_lines_bend_and_any_leak_alone": {"permittivity": 0.001, "inverse_capacitance_m2_per_F": 0.03}, "electronic_permittivity": 2.49, "inverse_interface_capacitance_m2_per_F": -1.0, "added_oxide_thickness_A": -0.3}, "bulk_crystal": {"method": "The dielectric response of the film's bulk crystal in r²SCAN+rVV10, along the film's normal, at 0 K and in a fixed cell", "program": "our DFT code", "known_error": "Against measurements, the electronic value was 5% too high on average (41 crystals). The static one was a median of 5% off (43), but up to 60% too high where a mode is soft, and over three times too high in rutile.", "warnings": ["Some of these results are doubtful; see the notes after them."], "pressure_at_this_lattice_GPa": 0.1, "static_permittivity": 4.34, "electronic_permittivity": 2.49, "notes_on_the_results": {"warnings": ["The static dielectric tensor may be off by 0.2% because a polar mode is soft. Rerun with .accuracy('high') and without any SCF tolerance, then compare the two tensors."]}}, "structure": {"about": "As relaxed above. The first 100 atoms are the film's.", "cell_in_the_plane_A": [[7.145, 0.0], [-3.573, 6.188]], "symbols": "H O Ca O H H O Ca O H H O Ca O H H O Ca O H H O Ca O H H O Ca O H H O Ca O H H O Ca O H H O Ca O H H O Ca O H H O Ca O H H O Ca O H H O Ca O H H O Ca O H H O Ca O H H O Ca O H H O Ca O H H O Ca O H H O Ca O H H O Ca O H Pt Pt Pt Pt Pt Pt Pt Pt Pt Pt Pt Pt Pt Pt Pt Pt Pt Pt Pt Pt Pt Pt Pt Pt Pt Pt Pt Pt Pt Pt Pt Pt Pt Pt Pt", "positions_A": "1.69 1.30 40.80; 1.69 1.30 39.84; -3.67 6.46 38.71; -0.09 2.33 37.57; -0.09 2.33 36.60; 1.69 1.30 36.05; 1.69 1.30 35.09; -0.09 0.27 33.94; -0.09 2.33 32.80; -0.09 2.33 31.84; 1.69 1.30 31.29; 1.69 1.30 30.33; -0.09 0.27 29.19; -0.09 2.33 28.04; -0.09 2.33 27.08; 1.69 1.29 26.53; 1.69 1.29 25.57; -0.09 0.26 24.43; -0.09 2.32 23.28; -0.09 2.32 22.32; 1.61 1.32 21.79; 1.66 1.30 20.83; -3.65 6.44 19.62; -0.09 2.31 18.52; -0.10 2.33 17.56; -0.09 4.40 40.80; -0.09 4.40 39.84; -1.88 3.37 38.71; -1.88 5.43 37.57; -1.88 5.43 36.60; -0.09 4.40 36.05; -0.09 4.40 35.09; -1.88 3.36 33.94; -1.88 5.43 32.80; -1.88 5.43 31.84; -0.09 4.39 31.29; -0.09 4.39 30.33; -1.88 3.36 29.19; -1.88 5.42 28.04; -1.88 5.42 27.08; -0.09 4.39 26.53; -0.09 4.38 25.57; -1.88 3.35 24.43; -1.88 5.42 23.29; -1.87 5.41 22.32; -0.09 4.29 21.80; -0.10 4.33 20.83; 5.26 3.33 19.63; -1.83 5.43 18.56; -1.50 5.38 17.65; 5.27 1.30 40.80; 5.27 1.30 39.84; -0.09 6.46 38.71; 3.48 2.33 37.57; 3.48 2.33 36.60; 5.26 1.30 36.05; 5.26 1.30 35.09; 3.48 0.27 33.94; 3.48 2.33 32.80; 3.48 2.33 31.84; 5.26 1.30 31.29; 5.26 1.30 30.33; 3.48 0.27 29.19; 3.48 2.33 28.04; 3.48 2.33 27.08; 5.26 1.29 26.53; 5.26 1.29 25.57; 3.48 0.26 24.43; 3.48 2.32 23.29; 3.47 2.32 22.32; 5.35 1.33 21.79; 5.31 1.29 20.83; -0.09 6.44 19.81; 3.47 2.26 18.56; 3.29 1.99 17.65; 3.48 4.40 40.80; 3.48 4.40 39.84; 1.69 3.37 38.71; 1.69 5.43 37.57; 1.69 5.43 36.60; 3.48 4.40 36.05; 3.48 4.40 35.09; 1.69 3.36 33.94; 1.69 5.43 32.80; 1.69 5.43 31.84; 3.48 4.39 31.29; 3.48 4.39 30.33; 1.69 3.36 29.19; 1.69 5.42 28.04; 1.69 5.42 27.08; 3.48 4.39 26.54; 3.48 4.38 25.57; 1.69 3.35 24.43; 1.69 5.41 23.29; 1.70 5.43 22.32; 3.48 4.38 21.72; 3.48 4.38 20.76; 1.68 3.35 19.63; 1.65 5.43 18.56; 1.52 5.70 17.64; -0.87 4.53 6.00; 3.22 5.13 8.39; -2.62 5.48 10.76; -1.35 5.93 13.11; 1.45 1.98 15.51; 3.72 3.65 6.00; 0.66 4.24 8.39; 1.97 4.60 10.76; 3.24 5.05 13.11; 6.03 1.10 15.51; 5.77 1.88 6.00; 2.71 2.47 8.39; 4.01 2.83 10.76; -1.86 3.28 13.11; -2.64 5.52 15.52; 1.17 2.77 6.00; -1.89 3.36 8.39; -0.58 3.71 10.76; 0.69 4.17 13.11; -0.09 6.40 15.52; 3.21 1.00 6.00; 0.15 1.59 8.39; 1.46 1.95 10.76; 2.73 2.40 13.11; 1.96 4.63 15.52; 1.68 5.42 6.00; -1.38 6.01 8.39; 3.50 0.18 10.76; 4.77 0.63 13.10; 4.00 2.87 15.52; 0.66 0.11 6.00; 4.75 0.71 8.39; 6.05 1.06 10.75; 0.18 1.52 13.11; -0.60 3.76 15.51"}, "notes_on_the_results": {"warnings": ["The electrode's bonds have changed by 0.17 Å rms since it was joined, so it may no longer have the named structure."]}, "run_times": ["structure search with the learned potential PET-MAD and D3 (135 atoms): 247 s on 16 vCPUs (Intel Xeon).", "r²SCAN+rVV10 relaxation of the stack in our DFT code (135 atoms): 1,186 s on 16 vCPUs (AMD EPYC).", "r²SCAN+rVV10 gating of the stack with frozen ions in our DFT code (135 atoms): 694 s on 16 vCPUs (AMD EPYC).", "r²SCAN+rVV10 gating of the stack with relaxed ions in our DFT code (135 atoms): 1,838 s on 32 vCPUs (AMD EPYC).", "r²SCAN+rVV10 dielectric response of the bulk crystal in our DFT code (5 atoms): 19 s on 16 vCPUs (AMD EPYC)."]}